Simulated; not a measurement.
{"formula": "RbNaZrCl6", "space_group": "P-31c", "property": "spin–orbit splittings at the band edges", "method": {"name": "r²SCAN with spin–orbit coupling", "program": "dft", "known_error": "In our tests on 11 semiconductors with no atom heavier than tellurium, r²SCAN's split-off energies were typically 5% under the measured ones (in Carrier and Wei, arXiv:cond-mat/0403409), while its gaps are usually too narrow, and its spin splittings have had only one test against measurement (Sakano et al., arXiv:1205.3005)."}, "notes": ["The bands, and so the gap, were made self-consistent with spin–orbit coupling, with no atom moved.", "The crystal has an inversion, which with time reversal keeps every level twofold, so no band's spins are split.", "Coordinates of k are in the reciprocal axes of the conventional cell.", "The remaining notes are on the crystal's structure and ground state.", "The gap of a halide in r²SCAN+rVV10 is typically 25 to 35% too narrow, by our tests."], "values": {"r²SCAN_gap_without_the_coupling_eV": 4.27, "r²SCAN_gap_with_the_coupling_eV": 4.25, "valence_top_at": "near k = (0.25, 0.21, 0.5)", "conduction_bottom_at": "Γ", "valence_spin_splitting_meV": 0, "valence_spin_splitting_coefficient_α_eV_Å": 0, "conduction_spin_splitting_meV": 0, "conduction_spin_splitting_coefficient_α_eV_Å": 0}, "structure": {"cell": {"a": 6.917, "c": 13.5}, "sites": [["Rb", "2b", 0, 0, 0], ["Na", "2c", "1/3", "2/3", 0.25], ["Zr", "2d", "2/3", "1/3", 0.25], ["Cl", "12i", 0.0305, 0.3887, 0.643]], "relaxed_in": "r²SCAN+rVV10", "starting_structure": "a calculated one from the Alexandria database"}, "ground_state": {"method": "r²SCAN+rVV10", "program": "dft", "energy_above_hull_meV_per_atom": 34, "magnetic_order": "none"}, "notes_on_the_results": {"notes": ["Without the coupling, neither edge is a threefold level that lies clear of the other bands, so no split-off energy is given."]}, "run_times": {"this_property": ["r²SCAN single point, 2 runs (18 atoms): 11 s (32 k-points) and 13 s (75 k-points) on 4 vCPUs (Intel Xeon).", "r²SCAN single point with band energies, 2 runs (18 atoms, 32 k-points): 5 s (bands at 24 k-points) and 9 s (bands at 29 k-points) on 16 vCPUs.", "r²SCAN+SOC single point with band energies (18 atoms, 32 k-points, with a search for the band edges over many further k-points): 21 s on 16 vCPUs (Intel Xeon).", "Together these used 11 vCPU-minutes."]}}